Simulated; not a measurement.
{"formula": "K2UOSe3", "space_group": "Immm", "property": "orbital make-up of the electronic states", "method": {"name": "r²SCAN+rVV10, with Löwdin's projections of the states", "program": "our DFT code", "known_error": "In our tests on 61 crystals, our DFT code and VASP agreed within 0.05 eV on a centre and 1 point on a share nine times in ten, but another choice of orbitals often changes a share by 10 to 60% of itself, and typically moves a centre by 0.1 eV, or by 0.3 for an early metal's d and 0.7 for a metal's p."}, "notes": ["Our DFT code projects the states on free atoms' orbitals, made orthogonal by Löwdin's method, and our own script averages over energy, so counts and shares are approximate.", "A shell's centre is the mean energy of the middle 80% of its filled states, over all its element's atoms, and its marks are the means around their 10% and 90% points. Its count includes its share of the bonds, so a formally empty shell has one too.", "What a shell has below the lowest energy that is counted, as in the 2s bands of N, O and F, is left out, so its count can be short.", "Energies are from the valence-band top, and states are counted down to −12 eV, or −17 for K 3p. A shell may have gaps between its marks, so its centre is a mean and needn't be a level. Weight in a distant band can pull a mark far out, and the centre too.", "In reality the 5f states of U are much changed by spin–orbit coupling and by correlation, which are left out, so their figures are only a rough guide.", "The shares of the highest filled and the lowest empty state are means over any states that are degenerate with them. Those within 0.3 eV can differ, since a flatter band nearby can outweigh that state.", "The rest of the states lies in shells that aren't named, such as most elements' outer s, or in no orbital, as between the atoms. Most metals' empty p shells aren't projected on, so their neighbours' counts and shares take in part of that weight.", "The d shell of U is wide enough to take in part of the neighbours' states, so its weight in the filled states can be too high.", "These states are calculated without spin–orbit coupling, which would split Se 4p, and could mix or swap the make-up of the band edges.", "The remaining notes are on the crystal's structure and ground state.", "The ground state's two gaps alone don't show whether spin–orbit coupling has inverted the bands.", "With spin–orbit coupling a gap in r²SCAN+rVV10 is usually too narrow, unless the bands are inverted, so it needn't be nearer the real one than the gap without."], "caution": "The crystal's structure or ground state is in some doubt; see the notes after the results.", "values": {"filled_shells": {"K 3p": {"electrons_per_atom": 6.0, "centre_eV": -13.14, "lower_mark_eV": -13.3, "upper_mark_eV": -13.0}, "U 6d": {"electrons_per_atom": 2.4, "centre_eV": -3.72, "lower_mark_eV": -10.0, "upper_mark_eV": -1.0}, "U 5f": {"electrons_per_atom": 2.7, "centre_eV": -1.83, "lower_mark_eV": -4.2, "upper_mark_eV": -0.6}, "O 2p": {"electrons_per_atom": 4.4, "centre_eV": -4.33, "lower_mark_eV": -5.5, "upper_mark_eV": -2.8}, "Se 4p": {"electrons_per_atom": 4.6, "centre_eV": -1.41, "lower_mark_eV": -2.7, "upper_mark_eV": -0.5}}, "shares_within_0.3_eV_of_the_valence_band_top_percent": {"Se 4p": 87, "U 5f": 9, "O 2p": 1, "the rest": 2}, "shares_within_0.3_eV_of_the_conduction_band_bottom_percent": {"U 5f": 96, "Se 4p": 2, "the rest": 1}, "shares_of_the_highest_filled_state_percent": {"Se 4p": 98, "O 2p": 1, "the rest": 2}, "shares_of_the_lowest_empty_state_percent": {"U 5f": 96, "Se 4p": 1, "the rest": 3}}, "structure": {"cell": {"a": 4.149, "b": 5.46, "c": 17.142}, "sites": [["K", "4i", 0, 0, 0.3451], ["U", "2a", 0, 0, 0], ["O", "2b", 0, 0.5, 0.5], ["Se", "2d", 0.5, 0, 0.5], ["Se", "4i", 0, 0, 0.1532]], "relaxed_in": "r²SCAN+rVV10", "starting_structure": "a calculated one from the Alexandria database"}, "ground_state": {"method": "r²SCAN+rVV10", "program": "our DFT code", "energy_above_hull_meV_per_atom": 89, "magnetic_order": "none"}, "notes_on_the_results": {"notes": ["The highest energy at which K 3p holds most of the states is −13.05 eV, and the next band begins 0.65 eV above that.", "The remaining notes are on the crystal's structure and ground state.", "At its size, the gap in r²SCAN+rVV10 is typically 20 to 40% too narrow, by our tests, and can be under half the real one."]}, "run_times": {"this_property": ["Our DFT code, r²SCAN+rVV10 single point with density of states (7 atoms, 7×7×7 k-mesh, 14×14×14 k-mesh for the density of states): 59 s on 16 vCPUs (Intel Xeon)."]}}